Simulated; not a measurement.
{"formula": "SiS", "space_group": "Cmc2_1", "property": "infrared spectrum", "method": {"name": "r²SCAN+rVV10, from the harmonic vibrations at Γ and the Born charges, with the response to a field in r²SCAN", "program": "dft", "known_error": "In our tests of r²SCAN on 200 measured infrared and Raman lines of 41 crystals, half of the frequencies were within 1.6% and nine in ten within 7%, soft ones worst, but no intensity was compared with a measurement."}, "notes": ["Only a few kinds of bond are examined in naming a mode's motion, so it may also stretch others.", "The lines are at their harmonic, transverse frequencies. Stability away from Γ wasn't calculated. Intensities are areas, averaged over directions and for a mole of the formula as it's written. A relative one has the largest as 100, and is null where symmetry forbids the line. Brackets give the direction of the field that is absorbed. Only the main shares of the kinetic energy are given."], "caution": "The crystal's structure or ground state is in some doubt; see the notes after the results.", "structure": {"cell": {"a": 3.315, "b": 13.579, "c": 3.934}, "sites": [["Si", "4a", 0, 0.0483, 0], ["S", "4a", 0, 0.3506, 0.4758]], "relaxed_in": "r²SCAN+rVV10", "starting_structure": "a calculated one from the Alexandria database"}, "values": {"infrared_active_lines": 7, "strongest_line_cm-1": 470, "its_intensity_km_per_mol": 401, "total_intensity_km_per_mol": 459, "highest_polar_longitudinal_frequency_cm-1": 596, "lines": [{"frequency_cm-1": 53, "symmetry": "A1 (∥ c)", "relative_intensity": 3, "raman_active": true, "kinetic_energy": "Si 53%, S 47%"}, {"frequency_cm-1": 119, "symmetry": "B2 (∥ b)", "relative_intensity": 0, "raman_active": true, "kinetic_energy": "S 98%"}, {"frequency_cm-1": 182, "symmetry": "A2", "relative_intensity": null, "raman_active": true, "kinetic_energy": "S 56%, Si 44%"}, {"frequency_cm-1": 253, "symmetry": "A1 (∥ c)", "relative_intensity": 0, "raman_active": true, "kinetic_energy": "S 75%, Si 25%"}, {"frequency_cm-1": 464, "symmetry": "A2", "relative_intensity": null, "raman_active": true, "kinetic_energy": "Si 56%, S 44%", "motion": "stretches Si–S"}, {"frequency_cm-1": 470, "symmetry": "B1 (∥ a)", "relative_intensity": 100, "raman_active": true, "kinetic_energy": "Si 53%, S 47%", "motion": "stretches Si–S"}, {"frequency_cm-1": 521, "symmetry": "B2 (∥ b)", "relative_intensity": 6, "raman_active": true, "kinetic_energy": "Si 68%, S 32%"}, {"frequency_cm-1": 539, "symmetry": "B2 (∥ b)", "relative_intensity": 4, "raman_active": true, "kinetic_energy": "Si 83%, S 17%"}, {"frequency_cm-1": 596, "symmetry": "A1 (∥ c)", "relative_intensity": 0, "raman_active": true, "kinetic_energy": "Si 75%, S 25%", "motion": "stretches Si–S"}]}, "ground_state": {"method": "r²SCAN+rVV10", "program": "dft", "energy_above_hull_meV_per_atom": 76, "magnetic_order": "none"}, "notes_on_the_results": {"notes": ["By symmetry, the optical modes are 2A2, seen in Raman spectra alone; and 3A1 + B1 + 3B2, seen in both Raman and infrared spectra.", "The Born charges, as means over directions and each element's atoms, are 1.25 for Si and −1.25 for S. A line's dipole needn't follow from the mean Born charges, since their principal values run from 0.44 to 2.48 for Si and from −2.48 to −0.41 for S.", "The remaining notes are on the crystal's structure and ground state.", "In r²SCAN+rVV10, a gap as narrow as this crystal's is often half the real one, or less."]}, "run_times": {"this_property": ["r²SCAN+rVV10 finite-difference Γ-point phonons with their ground state (4 atoms, 450 k-points): 23 s on 16 vCPUs (AMD EPYC).", "r²SCAN DFPT permittivity and Born charges with their ground state (4 atoms, 450 k-points, further k-points of its own for the field's response): 18 s on 16 vCPUs (AMD EPYC).", "Together these used 11 vCPU-minutes."]}}